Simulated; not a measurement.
{"property": "core-level binding energies and their shifts (XPS)", "surface": "bare Al(111)", "species": "ZnEt2 (diethylzinc), after a reaction on the surface. It is split into C2H5Zn (bonded to the surface's Al) and C2H5 (bonded to the surface's Al). Within the adsorbate 1 Zn–C bond opened.", "structure_from": "r²SCAN+rVV10 in our DFT code relaxed it, after a search with a learned potential. That search was for the whole adsorbate and met this product on the way, so other products may lie lower, and the barrier to it wasn't calculated. In that functional it lies at -1.14 eV from the clean slab and the free adsorbate.", "series": ["Core levels of the products of the adsorption of ZnEt2 on the close-packed faces of bare metals, changing the metal"], "slab": "The slab was cut from the bulk crystal, with 4 atomic layers. The lowest 2 are held at the bulk's places. Here its cell has 64 Al, Zn, 4 C and 10 H in all, on 1.10 nm², which makes 0.91 of the added species per nm².", "definition": "A binding energy is the energy that takes one electron out of that atom's core shell, with the other electrons relaxed and the nuclei held, as in the main line of an X-ray photoelectron spectrum (XPS). It counts from the Fermi level. For a shift from a gas, the clean face's work function is added. A shift is this line less the other, so that a positive one is a higher binding energy. Its initial-state part is the change in the depth of the shell's Kohn–Sham level without a hole, and its final-state part is the rest, which is negative where the hole is better screened. Satellites, multiplets and vibrations are left out.", "method": "Plane-wave PAW DFT in VASP 6.6.1, in r²SCAN, RPBE and PBEsol, all on that one structure, with a cutoff of 450 eV, real-space projectors, Gaussian smearing of 0.15 eV, a Γ-centred 3×3 mesh, and the Coulomb kernel cut off across the vacuum. The PAW files are Al_GW, Zn, C and H. Each energy is the difference of two self-consistent total energies, with and without the hole (ΔSCF). The hole is spherical and has no spin, and the rest of the core is frozen. The runs have no spin. The electron goes to the Fermi level. Our own classical correction, for a charge and its mirror image with the calculated dipole, takes out the repulsion of the hole's periodic images. Charges are Bader's, from critic2, and count the hole's own. They're only a rough guide to a shift, since a hole makes its atom's basin swell, and the border between two atoms of one element moves easily. So a species' gain of Bader electrons overstates what the hole draws from the slab, most of all where its atom is bonded to the surface. A bond here is a distance within about 0.4 Å of the sum of two covalent radii.", "scale": "The calculation gives only differences, so each functional is made to match one measured line of each element, which no shift depends on: Zn 2p3/2 at 1021.8 eV from the Fermi level in zinc (as given by the X-Ray Data Booklet); C 1s at 290.84 eV in CH4 gas (as given by Wang and Chong, 2025); Al 2p3/2 at 72.7 eV from the Fermi level in aluminium (as given by Preobrajenski et al., 2021).", "known_errors": "Our lab check was on faces of metals, clean and with atoms or small molecules. r²SCAN missed 19 measured shifts of the substrate's own top atoms by 0.07 eV on average, or 20% of their mean size (RPBE by 0.06 eV and PBEsol by 0.06 eV), and by 0.1 at most, and had the right sign in 15 of the 15 of 0.2 eV or more. It missed 34 binding energies by 0.20 eV on average, or 0.05% (RPBE by 0.26 eV and PBEsol by 0.27 eV), and by 0.7 at most. In a change of those from one species or surface to another it missed by 0.29 eV, or 23% of the changes' mean size. That met our own marks. It had no case like this one, with such a species on this sort of substrate, so these values' errors may be larger. The scale of Zn is set in a metallic crystal, and carries over to other materials less well. On such scales r²SCAN's binding energies of gases were off from measurements by -0.1 to +0.1 eV for Sn, -1.2 to -0.3 eV for Ti, -1.1 to -0.3 eV for Cr, +0.3 to +0.4 eV for Fe and +0.2 to +0.9 eV for Co (at most 0.3%), and no other element was tested. A distance between such a line and another element's has that error too, and shifts between like compounds should be surer. On the molecules by which we chose the PAW files, r²SCAN's shifts differed on average from those of all-electron PySCF, whose whole core relaxes, by 0.14 eV for Zn (6%; 3 molecules; 0.29 eV in the final-state part alone), 0.05 eV for C (1%; 10 molecules; 0.03 eV in the final-state part alone) and 0.15 eV for Al (6%; 6 molecules; 0.09 eV in the final-state part alone). In tests on Al, Cu or Ru, a line moved by 0.02 eV on average and 0.07 at most with the holes twice as far apart, at the same coverage (6 holes, in PBEsol); by 0.01 eV on average and 0.02 at most with a finer k-mesh (6 holes, in PBEsol); by 0.04 eV on average and 0.14 at most with a cutoff of 600 eV and exact projectors (6 holes, in r²SCAN). At the top of a tall species the holes' distance moved one by 0.11 eV. No thicker slab of a metal was tested. No shift of a surface species from a free molecule was checked against measurements, and such a one also has the error of the face's vacuum level. The lines are for this coverage, and include the field of the species in the other cells. In three PBEsol tests outside metals, a quarter of the coverage moved a line by 0.14 to 0.37 eV, or 14 to 27% of the species' change to the vacuum level. A line also depends on its structure: bonds 0.02 Å shorter moved one molecule's Hf 4f by 0.22 eV.", "substrate": {"about": "Its own lines are of a hole in a supercell of 64 atoms of the bulk crystal, at the slab's calculated lattice. The scales' crystals have lattices of their own, so even a pure metal's line can differ a little from the one that sets its scale.", "binding_energy_eV": {"Al 2p3/2": {"r²SCAN": 72.65, "RPBE": 72.64, "PBEsol": 72.64}}, "clean_face's_work_function_eV": {"r²SCAN": 4.07, "RPBE": 3.97, "PBEsol": 4.1}, "work_function_with_the_species_in_r²SCAN_eV": 4.2}, "lines": [{"line": "Zn 2p3/2", "atom": "Zn1", "which_is": "Zn in C2H5Zn, bonded to C, and to 3 Al of the surface", "atoms_like_it_with_itself": 1, "bond_lengths_ang": {"C": [1.96], "surface Al": [2.6, 2.62, 2.65]}, "height_over_the_clean_face's_outermost_heavy_atom_ang": 2.1, "binding_energy_eV": {"r²SCAN": 1021.39, "RPBE": 1021.41, "PBEsol": 1021.42}, "shifts": [{"from": "free ZnEt2's Zn bonded to 2 C", "eV": {"r²SCAN": -2.96, "RPBE": -2.91, "PBEsol": -2.85}, "initial-state_part_in_r²SCAN_eV": 0.42, "final-state_part_in_r²SCAN_eV": -3.38}], "in_r²SCAN": {"bader_charge_without_and_with_the_hole_e": [-0.08, -0.11], "species'_gain_of_bader_electrons_with_the_hole": 1.09, "correction_for_the_hole's_images_already_included_eV": 0.0}}, {"line": "C 1s", "atom": "C2", "which_is": "C in C2H5, bonded to 2 H and C, and to Al of the surface", "atoms_like_it_with_itself": 1, "bond_lengths_ang": {"H": [1.1, 1.1], "C": [1.53], "surface Al": [2.02]}, "height_over_the_clean_face's_outermost_heavy_atom_ang": 2.6, "binding_energy_eV": {"r²SCAN": 283.11, "RPBE": 283.19, "PBEsol": 283.28}, "shifts": [{"from": "free ZnEt2's C bonded to 2 H, C and Zn", "eV": {"r²SCAN": -2.27, "RPBE": -2.28, "PBEsol": -2.23}, "initial-state_part_in_r²SCAN_eV": 0.1, "final-state_part_in_r²SCAN_eV": -2.37}], "in_r²SCAN": {"bader_charge_without_and_with_the_hole_e": [-0.63, -1.31], "species'_gain_of_bader_electrons_with_the_hole": 0.52, "correction_for_the_hole's_images_already_included_eV": -0.04}}, {"line": "C 1s", "atom": "C3", "which_is": "C in C2H5Zn, bonded to 2 H, C and Zn", "atoms_like_it_with_itself": 1, "bond_lengths_ang": {"H": [1.09, 1.09], "C": [1.53], "Zn": [1.96]}, "height_over_the_clean_face's_outermost_heavy_atom_ang": 4.0, "binding_energy_eV": {"r²SCAN": 283.32, "RPBE": 283.42, "PBEsol": 283.52}, "shifts": [{"from": "free ZnEt2's C bonded to 2 H, C and Zn", "eV": {"r²SCAN": -2.06, "RPBE": -2.04, "PBEsol": -2.0}, "initial-state_part_in_r²SCAN_eV": 0.19, "final-state_part_in_r²SCAN_eV": -2.25}], "in_r²SCAN": {"bader_charge_without_and_with_the_hole_e": [-0.3, -1.12], "species'_gain_of_bader_electrons_with_the_hole": 0.79, "correction_for_the_hole's_images_already_included_eV": -0.12}}, {"line": "C 1s", "atom": "C4", "which_is": "C in C2H5, bonded to 3 H and C", "atoms_like_it_with_itself": 1, "bond_lengths_ang": {"H": [1.09, 1.09, 1.09], "C": [1.53]}, "height_over_the_clean_face's_outermost_heavy_atom_ang": 3.4, "binding_energy_eV": {"r²SCAN": 284.37, "RPBE": 284.41, "PBEsol": 284.41}, "shifts": [{"from": "free ZnEt2's C bonded to 3 H and C", "eV": {"r²SCAN": -1.93, "RPBE": -1.95, "PBEsol": -1.9}, "initial-state_part_in_r²SCAN_eV": 0.13, "final-state_part_in_r²SCAN_eV": -2.06}], "in_r²SCAN": {"bader_charge_without_and_with_the_hole_e": [-0.02, -1.12], "species'_gain_of_bader_electrons_with_the_hole": 0.49, "correction_for_the_hole's_images_already_included_eV": -0.08}}, {"line": "C 1s", "atom": "C5", "which_is": "C in C2H5Zn, bonded to 3 H and C", "atoms_like_it_with_itself": 1, "bond_lengths_ang": {"H": [1.09, 1.09, 1.1], "C": [1.53]}, "height_over_the_clean_face's_outermost_heavy_atom_ang": 4.1, "doubt": "The hole draws much of an electron from the slab, although it lies over 4 Å above the surface. That state may be weak in a spectrum, whose main line would then lie higher.", "binding_energy_eV": {"r²SCAN": 284.54, "RPBE": 284.61, "PBEsol": 284.59}, "shifts": [{"from": "free ZnEt2's C bonded to 3 H and C", "eV": {"r²SCAN": -1.76, "RPBE": -1.75, "PBEsol": -1.72}, "initial-state_part_in_r²SCAN_eV": 0.04, "final-state_part_in_r²SCAN_eV": -1.8}], "in_r²SCAN": {"bader_charge_without_and_with_the_hole_e": [0.01, -1.09], "species'_gain_of_bader_electrons_with_the_hole": 0.62, "correction_for_the_hole's_images_already_included_eV": -0.17}}, {"line": "Al 2p3/2", "atom": "Al6", "which_is": "surface Al bonded to 6 Al, and to C of the species", "atoms_like_it_with_itself": 1, "bond_lengths_ang": {"Al": [2.88, 2.88, 2.89, 2.89, 2.9, 2.9], "species C": [2.02]}, "height_over_the_clean_face's_outermost_heavy_atom_ang": 0.6, "binding_energy_eV": {"r²SCAN": 72.51, "RPBE": 72.56, "PBEsol": 72.57}, "shifts": [{"from": "the substrate's own line", "eV": {"r²SCAN": -0.14, "RPBE": -0.08, "PBEsol": -0.07}, "initial-state_part_in_r²SCAN_eV": -0.21, "final-state_part_in_r²SCAN_eV": 0.07}], "in_r²SCAN": {"bader_charge_without_and_with_the_hole_e": [0.98, -0.23], "correction_for_the_hole's_images_already_included_eV": 0.0}}, {"line": "Al 2p3/2", "atom": "Al7", "which_is": "surface Al bonded to 9 Al, and to Zn of the species", "atoms_like_it_with_itself": 3, "bond_lengths_ang": {"Al": "2.78 to 2.91", "species Zn": [2.6]}, "height_over_the_clean_face's_outermost_heavy_atom_ang": 0.1, "binding_energy_eV": {"r²SCAN": 72.5, "RPBE": 72.54, "PBEsol": 72.56}, "shifts": [{"from": "the substrate's own line", "eV": {"r²SCAN": -0.15, "RPBE": -0.1, "PBEsol": -0.08}, "initial-state_part_in_r²SCAN_eV": -0.1, "final-state_part_in_r²SCAN_eV": -0.05}], "in_r²SCAN": {"bader_charge_without_and_with_the_hole_e": [0.18, -1.3], "correction_for_the_hole's_images_already_included_eV": 0.0}}], "agreement_of_the_functionals": {"shifts_whose_sign_they_agree_on": 5, "shifts_whose_sign_they_disagree_on": 0, "other_shifts_within_0.1_eV_of_zero_in_one_or_more": 2, "their_mean_span": "0.06 eV, or 4% of the shifts' mean size"}, "clean_face's_top_atoms'_binding_energies_in_r²SCAN_eV": ["Al bonded to 9 Al, 0.0 Å deep: 72.58", "Al bonded to 12 Al, 2.3 Å deep: 72.63"], "structure": {"about": "In Å, with z along the outward normal. The atoms with lines are numbered, and the rest of the species and the slab's nearest atoms follow.", "cell_ang": [[11.281, 0.0, 0.0], [-5.641, 9.77, 0.0], [0.0, 0.0, 23.0]], "atoms": ["Zn1 0.00 0.00 0.00", "C2 3.01 1.78 0.57", "C3 0.27 -0.46 1.89", "C4 2.15 2.82 1.29", "C5 1.12 -1.71 2.05", "Al6 2.85 1.70 -1.44", "Al7 -1.45 -0.75 -2.02", "H 2.28 2.79 2.37", "H 2.40 3.84 0.96", "H 1.08 2.68 1.09", "H 2.78 0.77 0.95", "H 4.07 1.95 0.79", "H 2.12 -1.59 1.61", "H 1.27 -1.98 3.11", "H 0.67 -2.58 1.56", "H -0.71 -0.59 2.34", "H 0.74 0.40 2.38", "Al 0.00 1.71 -1.99", "Al 1.46 -0.76 -2.07", "Al -4.23 -0.74 -2.05", "Al -2.82 -3.18 -2.04", "Al -2.83 1.71 -2.03", "Al -2.80 0.08 -4.36", "Al -1.39 -2.37 -4.35", "Al 0.01 0.08 -4.32", "Al 0.02 -3.19 -2.03", "Al 4.25 -0.74 -2.07", "Al 5.66 1.70 -2.08", "Al 4.24 4.15 -2.08", "Al 1.42 4.14 -2.07", "Al 1.45 2.48 -4.32", "Al 4.22 2.49 -4.34", "Al 2.84 0.09 -4.35"]}, "run_times": ["the ground state of a slab in VASP, in PBEsol and then RPBE and then r²SCAN (79 atoms): 515 s on 16 vCPUs (AMD EPYC).", "a core hole of a slab in VASP, in PBEsol and then RPBE and then r²SCAN, 7 runs (79 atoms): 398 to 757 s each on 16 vCPUs (AMD EPYC, Intel Xeon)."]}